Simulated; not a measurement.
{"formula": "BaPdAuZn", "space_group": "R3m", "property": "electric field gradients and quadrupole couplings", "method": {"name": "r²SCAN", "program": "our DFT code", "known_error": "These runs use's own PAW data, which differ from the ground state's."}, "notes": ["The gradients are for atoms at rest. Vzz is the tensor's principal value of largest size. A coupling is the size of eQVzz/h, for the isotope's tabulated quadrupole moment Q (Stone, IAEA, INDC(NDS)-0833, 2021).", "Spin–orbit coupling is left out, which can move the gradients at and beside Au. In our tests it moved some heavy elements' by next to nothing, and Bi's in Bi₂Se₃ by over half."], "caution": "Some of these results are doubtful; see the notes after them.", "structure": {"cell": {"a": 4.495, "c": 16.758}, "sites": [["Ba", "3a", 0, 0, 0], ["Pd", "3a", 0, 0, 0.1976], ["Au", "3a", 0, 0, 0.8004], ["Zn", "3a", 0, 0, 0.5081]], "relaxed_in": "r²SCAN", "starting_structure": "a calculated one from the Alexandria database"}, "values": {"sites": {"Ba": {"Vzz_1e21_V_per_m2": -12.0, "asymmetry": 0.0, "isotope": "137Ba", "quadrupole_coupling_size_MHz": 68.5, "highest_NQR_line_MHz": 34.3}, "Pd": {"Vzz_1e21_V_per_m2": 6.64, "asymmetry": 0.0, "isotope": "105Pd", "quadrupole_coupling_size_MHz": 106, "highest_NQR_line_MHz": 31.8}, "Au": {"Vzz_1e21_V_per_m2": 24.0, "asymmetry": 0.0, "Vzz_axis": "along c", "isotope": "197Au", "quadrupole_coupling_size_MHz": 317, "highest_NQR_line_MHz": 159}, "Zn": {"Vzz_1e21_V_per_m2": 7.59, "asymmetry": 0.0, "isotope": "67Zn", "quadrupole_coupling_size_MHz": 22.4, "highest_NQR_line_MHz": 6.71}}}, "ground_state": {"method": "r²SCAN", "program": "our DFT code", "energy_above_hull_meV_per_atom": 70, "magnetic_order": "none"}, "notes_on_the_results": {"notes": ["By Löwdin's projections in our DFT code, Au's d orbitals hold 9.73 electrons, and dxy + dx²−y² − (dxz + dyz)/2 − dz² is −0.01, with z along the axis of Vzz. These counts move charge from anions to cations, so they compare only between sites with like neighbours, and to about 0.03 electron. A positive imbalance makes Vzz more positive, but uneven p orbitals, which aren't counted, often outweigh it.", "The gradient at Pd is what is left of large parts that cancel. In our repeats of gradients over 0.3 × 10²¹ V/m² that passed our other checks, our DFT code's and VASP's sizes differed by over a quarter at 3 of 36 sites of Pd.", "The gradient at Au is less sure than the known error says. Those of linear gold(I) were 11 to 38% too small, and those of square-planar gold(III) up to 1.9 mm/s off, most of all where the measured one is near zero.", "At Ba, Pd and Zn, a coarser mesh of k-points may change the gradient by up to a quarter, or by 0.04 × 10²¹ V/m² where it is small."]}, "run_times": {"this_property": ["Our DFT code, r²SCAN single point with electric field gradients (4 atoms, 12,800 k-points): 1.8 min on 4 vCPUs (Intel Xeon).", "Our DFT code, r²SCAN single point with electric field gradients on a coarser k-mesh as a check (4 atoms, 5,324 k-points): 2.4 min on 4 vCPUs (Intel Xeon).", "Our DFT code, r²SCAN single point (4 atoms, 2,560 k-points): 39 s on 4 vCPUs (AMD EPYC).", "Together these used 19 vCPU-minutes."]}}